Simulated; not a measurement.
{"formula": "BiRhSe", "space_group": "P2_13", "property": "point defect", "of": {"defect": "Bi vacancy"}, "method": {"name": "DD-RSH-CAM supercell at one k-point, with the atoms held where r²SCAN left them after a search in PBEsol, and corrected for its size", "program": "VASP 6.6.1, with our DFT code for the band gap and the permittivities, and pydefect 0.10.1 for the correction", "known_error": "This sort of defect wasn't checked systematically, but donors' levels deeper than 0.1 eV were 0.4 eV from measured ones on average, and anion vacancies' 0.2 eV."}, "notes": ["Charges from +3 to −1 were calculated, in a supercell of 48 atoms whose images lie 11.0 Å apart. There, at one k-point, VASP relaxed 15 defect structures with PBEsol, and then, with r²SCAN, the best at each charge that the defect held. A relaxation stops, often at its first step in the second functional, once it is predicted to gain under 4 meV more in the first or 8 meV in the second, and that gain is counted. One that runs out of steps may have up to 50 meV left. The size correction (after Kumagai and Oba) uses a static permittivity of 35.", "The remaining notes are on the crystal's structure and ground state.", "The ground state's two gaps alone don't show whether spin–orbit coupling has inverted the bands.", "Without spin–orbit coupling, the gap in r²SCAN of a compound of Pb, Bi or Po can be far wider than the real one, as it is in PbTe and Bi₂Te₃.", "With spin–orbit coupling a gap in r²SCAN is usually too narrow, unless the bands are inverted, so it needn't be nearer the real one than the gap without."], "structure": {"cell": {"a": 6.34}, "sites": [["Bi", "4a", 0.3709, 0.3709, 0.3709], ["Rh", "4a", 0.0127, 0.0127, 0.0127], ["Se", "4a", 0.6219, 0.6219, 0.6219]], "relaxed_in": "r²SCAN", "starting_structure": "a calculated one from the Materials Project"}, "values": {"host_band_gap_eV": 0.52}, "ground_state": {"method": "r²SCAN", "program": "our DFT code", "energy_above_hull_meV_per_atom": 0, "magnetic_order": "none"}, "notes_on_the_results": {"notes": ["VASP then ran DD-RSH-CAM on four of the defect's structures and on the perfect cell, with the atoms held. Those are the states that were stable in r²SCAN or might become so, and the hybrid hasn't tested any other charge. The valence-band top is the perfect cell's highest level, moved by r²SCAN's step from its k-point to the true top, and the gap of 0.5 eV is DD-RSH-CAM's by our DFT code. These values leave out spin–orbit coupling, which narrows the ground state's gap by 0.11 eV. DD-RSH-CAM's share of exact exchange falls from 100% at short range to 4% at long range, which is the inverse of the crystal's electronic permittivity, and is half way between at 0.4 Å. Where a band edge is made of d levels whose shell isn't full, DD-RSH-CAM's gap can be far too wide: by 1 to 3 eV in the monoxides from MnO to NiO (Liu et al., 2020, J. Phys.: Condens. Matter 32, 015502). In our tests it is 0.7 eV too wide in TiO₂, whose shell is empty, and in LiCoO₂, whose cobalt has no moment, it is 6.5 eV where HSE06 gives 4.2.", "As the Fermi level rises through the gap, the defect's charge goes from +1 to 0. (+1/0) lies 0.17 eV above the valence-band top and 0.35 eV below the conduction-band bottom. No negative state was found to be stable in the gap.", "Counting from the valence-band top, the study from r²SCAN's energies, in HSE06's gap of 0.7 eV, has (+2/+1) at 0.06 eV; (+1/0) at 0.46 eV. That puts (+2/+1) 0.65 eV and (+1/0) 0.24 eV below HSE06's conduction-band bottom.", "At a charge of +1, its 3 nearest Rh (at first 2.70 Å away) move about 0.15 Å outwards, and its nearest Se (at first 2.76 Å away) moves about 0.3 Å inwards. At a charge of 0, with one unpaired electron and 66% of the atoms' spin on two Rh, its 3 nearest Rh (at first 2.70 Å away) move about 0.1 Å outwards, and its nearest Se (at first 2.76 Å away) moves about 0.25 Å inwards."]}, "run_times": {"this_property": ["Our DFT code, r²SCAN DFPT permittivity and Born charges with their ground state (12 atoms, 250 k-points, 360-point k-mesh for the field's response in a reduced basis): 8.3 min on 16 vCPUs (AMD EPYC).", "Our DFT code, RPA@r²SCAN dielectric matrix at one q-point with its ground state (12 atoms, 4 k-points, 1,063 empty bands, 150 eV screening cutoff): 13 s on 16 vCPUs (AMD EPYC).", "Our DFT code, DD-RSH-CAM single point, 2 runs (12 atoms, 54 k-points): 69 to 87 s each on 16 vCPUs (AMD EPYC).", "Our DFT code, DD-RSH-CAM's screened stand-in single point with band energies (12 atoms, 54 k-points, bands at 4 k-points): 2.6 min on 16 vCPUs (Intel Xeon).", "Our DFT code, HSE06 single point with band energies (12 atoms, 54 k-points, bands at 4 k-points): 3.2 min on 16 vCPUs (Intel Xeon).", "Our DFT code, HSE06 single point (12 atoms, 54 k-points): 29 s on 16 vCPUs (Intel Xeon).", "Our DFT code, r²SCAN single point with band energies (12 atoms, 5×5×5 k-mesh, bands at 4 k-points): 16 s on 4 vCPUs (Intel Xeon).", "Our DFT code, r²SCAN DFPT Γ-point phonons, permittivity and Born charges with their ground state (12 atoms, 250 k-points, 360-point k-mesh for the field's response in a reduced basis): 33 min on 16 vCPUs (Intel Xeon).", "pydefect, finite-size charge corrections, 19 runs: 2 to 5 s each on 4 vCPUs (AMD EPYC), summing to 52 s.", "Its runs, timed or not, include those on the perfect crystal, and the semilocal search for the defect's structures."]}}